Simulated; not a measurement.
{"title": "ClF₃ breaking its Cl–F bond, on bare Rh(111)", "sort": "an etchant's dissociation", "process": "chemical etching, by neutral molecules or atoms in a vacuum, with no ions, light or solvent", "equation": "the surface + ClF₃(g) → Cl (on 3 Rh) + 2 F (each on 1 Rh) + F (on 3 Rh)", "notation": "A star marks an atom that is bound to the rest of the solid, a dot a dangling bond, and (g) one molecule or atom in the gas.", "surface": "bare Rh(111).", "molecules": ["ClF₃, chlorine trifluoride"], "series": [{"series": "A molecule breaks one of its bonds on a bare surface (the surface: bare Rh(111))", "what_changes": "the etchant", "here": "ClF₃"}, {"series": "A molecule breaks one of its bonds on a bare surface (the etchant: ClF₃)", "what_changes": "the surface and its site", "here": "bare Rh(111)"}], "method": {"slab": "The slab was cut from the bulk crystal, with 4 atomic layers. The lowest 2 are held at the bulk's places. For this record DFT relaxed all but the 32 held atoms of the slab's 64 (Rh₆₄), in a periodic cell of 10.71 by 10.71 Å at 120° (0.99 nm²) that is 25 Å high.", "dft": "Plane-wave PAW DFT, with a cutoff of 570 eV (around which the plane waves fade out), a 3×3 mesh of k-points centred on Γ, Gaussian smearing of 0.2 eV and a dipole correction. Each gas is one molecule in a box, at the same cutoff. Structures were converged on r²SCAN+rVV10's own forces, to 0.03 eV/Å unless a doubt says otherwise, by our optimiser, in which a learned potential only chooses the next point. Each energy is then a single point with a search for lower electronic states, magnetic ones included. That search keeps the metal's magnetic order. The values in rev-vdW-DF2 and RPBE are such single points on r²SCAN+rVV10's structures, and not those methods' own minima or saddles. RPBE has no dispersion term, so can put a state that dispersion binds, as it does a large adsorbed molecule, far too high.", "search": "Paths were searched with the potential PET-MAD (PET-MAD-S 1.6, learned from r²SCAN without spin), with D3(BJ) added. From 4 choices of reacting atoms it relaxed 80 poses with the bonds half made, tried to climb from 6 of them to saddles, and drove the bonds from 10 other starts, and found 10 paths, repeats included. The choices were of these sorts: with only F drawn to Rh; with F drawn to Rh and Cl to Rh. One of the lowest paths was then tried in DFT. A lower path, or another reaction altogether, may exist. Any barrier between the gas and the path's start wasn't searched for in DFT. Beside those counts, a second search from 22 new starts, with another learned potential, offered DFT no further path. The lowest product was sought from poses of the whole gas, and then by 1108 relaxations in another learned potential, with the fragments set down at random sites or as in like cases' products. DFT relaxed 4 of the forms that those searches gave. The times that are listed leave out those searches' runs on the potentials.", "zero_point_terms": "They are harmonic, from the vibrations of 5 atoms at and around the reacting bonds, with all the others held.", "warnings": "The optimiser's points go through the program's interface for dynamics, which can warn of a trajectory's energy whenever the search jumps to an unrelated structure. A real change of electronic state at a given structure shows against its single point, and is then listed as a doubt."}, "known_errors": ["This sort of step hasn't been checked against measurements. Where 17 saddles from the same search were set against experiments, mostly for small molecules on silicon and metals, r²SCAN+rVV10's energy from the gas was off by 0.38 eV on average (70% of their mean size), and too low in 16. In a related check of 14 measured bonds of H, O, Cl and I atoms to metals, r²SCAN+rVV10 overbound by a mean 12% (28% in the four with a halogen), where RPBE erred by 5%.", "In a random 44 steps with a whole barrier, a harder search from another seed moved that by a mean 0.04 eV (3%), and lowered no highest saddle by over 0.05 eV, but in two it found only a barrier 0.3 or 0.5 eV (5 or 48%) higher. Of eight with a partial or stray path, it lowered one by 1.05 eV (75% of those barriers' mean). Of 11 with no barrier, it gave a saddle in one. ", "Energies are electronic ones, extrapolated to no smearing, with no zero-point, thermal or entropy terms and no spin–orbit coupling. They hold for this slab and coverage, and the slab's size wasn't varied for this case."], "doubts": ["Some of these results are doubtful; see the notes after them."], "reacting_bonds": {"mechanism_searched": "One Cl–F bond parts. The halves were drawn towards open atoms of the surface, but are free to end anywhere, or to part further.", "site_and_mechanism": "with only F drawn to Rh", "bonds_to_break": ["F67–Cl65"], "pairs_that_the_search_drew_together": ["Rh49–F67"]}, "outcome": "No barrier was found along this path. DFT followed it downhill to the reacted state. It starts 0.30 eV below the reactants apart, with the gas's nearest atom 3.3 Å from one of the surface's. The lowest product found with the same fragments as the path's end is Cl (on 3 Rh) + 3 F (each on 3 Rh). A separate search gave no usable product with just one of the gas's bonds parted.", "values": [{"quantity": "barrier from the path's start to its end", "definition": "No saddle was found, in r²SCAN+rVV10. The other methods didn't test that.", "eV": {"r²SCAN+rVV10": 0.0}}, {"quantity": "reaction energy", "definition": "The energy of the path's end less that of the reactants apart. It's negative where the step releases energy. The product is the minimum in which this path ends, and may not be the lowest.", "eV": {"r²SCAN+rVV10": -8.23, "rev-vdW-DF2": -7.25, "RPBE": -6.12}, "agreement": "The slab's 2 methods with dispersion agree on the sign, and span 0.98 eV, or 12% of r²SCAN+rVV10's value. RPBE, without dispersion, has the same sign as r²SCAN+rVV10.", "zero_point_term_to_add_eV": {"r²SCAN+rVV10": -0.04}}, {"quantity": "reaction energy to the lowest product found", "definition": "The energy of splitting into the same fragments, to the lowest product of a separate search over sites and conformers, which a learned potential proposed and DFT relaxed. No path to that product was calculated. This case's series take this value. In it Cl65 is bonded to Rh51, Rh50 and Rh55; F66 is bonded to Rh57, Rh61 and Rh60; F67 is bonded to Rh53, Rh49 and Rh52; F68 is bonded to Rh58, Rh59 and Rh63.", "eV": {"r²SCAN+rVV10": -8.71, "rev-vdW-DF2": -7.49, "RPBE": -6.21}, "agreement": "The slab's 2 methods with dispersion agree on the sign, and span 1.22 eV, or 14% of r²SCAN+rVV10's value. RPBE, without dispersion, has the same sign as r²SCAN+rVV10."}], "notes": ["In rev-vdW-DF2 the atoms' moments differ much from r²SCAN+rVV10's in the surface before the step and the path's end.", "In RPBE the atoms' moments differ much from r²SCAN+rVV10's in the surface before the step and the path's end."], "states": {"about": "All of these are r²SCAN+rVV10's, unless a key names another method. An atom's number is its place in the cell, and a bonded neighbour is any atom within about 1.3 times the sum of the covalent radii, which at a saddle can be a mere contact. Energies count from the surface before the step, with any arriving gas far away. Atoms' moments are Hirshfeld's. Where a molecule has no bound empty level, its LUMO is a state of its box. A d band's centre is taken from 10 eV below the Fermi level to 5 eV above. The dipole is the whole cell's, and is positive where its positive end is on top.", "in_order": [{"state": "the surface before the step", "is": "a minimum", "bonded_neighbours_Å": {"Rh49": "9 Rh at 2.66 to 2.68"}, "bader_charges_e": {"Rh49": -0.05}, "moments_muB": {"cell": 0.5, "Rh49": -0.46}, "work_function_eV": 5.22, "d_band_centres_from_the_fermi_level_eV": {"Rh49": -1.95}, "cell's_moment_by_method_muB": {"r²SCAN+rVV10": 0.5, "rev-vdW-DF2": 0.0, "RPBE": 0.0}, "dipole_e_Å": 0.01}, {"state": "the arriving gas", "is": "a molecule of ClF₃", "lengths_Å": {"F67–Cl65": 1.61}, "bonded_neighbours_Å": {"Cl65": "F67 1.61, F66 1.71, F68 1.71", "F67": "Cl65 1.61"}, "bader_charges_e": {"Cl65": 1.31, "F67": -0.37}, "homo_lumo_gap_eV": {"r²SCAN+rVV10": 3.45}}, {"state": "the path's start", "is": "no minimum, but the point from which DFT's free relaxation began, as the potential's search placed it", "energy_eV": -0.3, "lengths_Å": {"F67–Cl65": 1.69, "Rh49–F67": 3.26}}, {"state": "the path's end", "is": "a minimum", "energy_eV": -8.23, "lengths_Å": {"F67–Cl65": 4.69, "Rh49–F67": 2.22}, "bonded_neighbours_Å": {"Rh49": "F67 2.22, 9 Rh at 2.60 to 2.73", "Cl65": "Rh59 2.41, Rh55 2.41, Rh54 2.42", "F67": "Rh52 2.21, Rh53 2.22, Rh49 2.22"}, "bader_charges_e": {"Rh49": 0.16, "Cl65": -0.34, "F67": -0.63, "sum over the atoms from the gas": -2.17}, "moments_muB": {"cell": 1.9, "Rh49": -0.28, "Cl65": -0.02, "F67": -0.02}, "work_function_eV": 6.14, "dipole_e_Å": -0.51, "other_bonds_since_the_reactants": "Rh50–F66, Rh52–F67, Rh53–F67, Rh54–Cl65, Rh55–Cl65, Rh58–F68 and Rh59–Cl65 formed, and Cl65–F66 and Cl65–F68 parted"}]}, "structures": {"about": "Positions in Å of the reacting groups and the atoms that hold them, with the vacuum along +z. The minima and saddles are r²SCAN+rVV10's. The slab is periodic in its plane, so two bonded atoms may be printed a cell apart.", "the path's start": "Rh49 0.00 6.19 12.52; Rh50 -1.34 8.51 12.51; Rh52 6.70 13.14 12.50; Rh53 2.68 6.19 12.51; Rh54 1.34 8.51 12.51; Rh55 0.00 10.83 12.50; Rh58 4.02 8.51 12.50; Rh59 2.68 10.83 12.50; Cl65 -0.45 7.60 16.83; F66 -1.99 7.53 16.04; F67 0.06 6.37 15.78; F68 1.13 7.57 17.52", "the path's end": "Rh49 -0.02 6.18 12.50; Rh50 -1.37 8.50 12.53; Rh52 6.70 13.12 12.50; Rh53 2.70 6.18 12.50; Rh54 1.34 8.49 12.51; Rh55 -0.03 10.85 12.52; Rh58 4.05 8.50 12.53; Rh59 2.71 10.86 12.52; Cl65 1.34 10.07 14.34; F66 -1.57 8.50 14.45; F67 1.34 5.39 14.07; F68 4.28 8.52 14.45"}, "notes_on_the_results": {"doubts": ["In r²SCAN+rVV10 this slab is slightly lower with weak magnetic moments, which are probably an artefact of the functional.", "By the path's end, Cl65–F66 and Cl65–F68 parted too. The search didn't ask for that, and the energies include it."]}, "run_times": ["search for the step's paths with the learned potential PET-MAD and D3(BJ) (68 atoms): 1,152 s on 16 vCPUs (AMD EPYC).", "starts for a second search with the learned potential PET-MAD and D3(BJ) (68 atoms): 278 s on 8 vCPUs (AMD EPYC).", "searches for saddles and their ends with a learned potential, and not DFT (68 atoms): 17 s on one shared H100.", "r²SCAN+rVV10 relaxation, with the learned potential PET-MAD choosing the steps, 6 runs (64 to 68 atoms): 113 to 3,350 s each on 16 vCPUs (AMD EPYC 9755, AMD EPYC 9R45, Intel Xeon, Intel Xeon 6975P-C).", "r²SCAN+rVV10 single point, with a search for lower electronic states, 8 runs (64 to 68 atoms): 554 to 2,026 s each on 16 vCPUs (AMD EPYC, AMD EPYC 9755, Intel Xeon, Intel Xeon 6975P-C).", "r²SCAN+rVV10 relaxation of a molecule in the DFT code, with the learned potential PET-MAD choosing the steps (4 atoms): 16 s on 8 vCPUs (AMD EPYC).", "r²SCAN+rVV10 single point of a molecule in the DFT code, with a search for lower electronic states (4 atoms): 16 s on 8 vCPUs (AMD EPYC).", "r²SCAN+rVV10 search for saddles and their ends in the DFT code, with the learned potential PET-MAD choosing the steps (68 atoms): 5,673 s on 16 vCPUs (Intel Xeon).", "rev-vdW-DF2 single point, with a search for lower electronic states, 3 runs (64 to 68 atoms): 201 to 543 s each on 16 vCPUs (AMD EPYC, AMD EPYC 9755, Intel Xeon 6975P-C).", "RPBE single point, with a search for lower electronic states, 3 runs (64 to 68 atoms): 304 to 465 s each on 16 vCPUs (AMD EPYC 9755, Intel Xeon, Intel Xeon 6975P-C).", "rev-vdW-DF2 single point of a molecule in the DFT code, with a search for lower electronic states (4 atoms): 15 s on 8 vCPUs (AMD EPYC).", "RPBE single point of a molecule in the DFT code, with a search for lower electronic states (4 atoms): 6 s on 8 vCPUs (AMD EPYC).", "r²SCAN+rVV10 force constants by finite differences in the DFT code, 2 runs (64 to 68 atoms): 718 to 2,246 s each on 16 vCPUs (AMD EPYC).", "r²SCAN+rVV10 force constants by finite differences in the DFT code (4 atoms): 137 s on 8 vCPUs (Intel Xeon)."]}